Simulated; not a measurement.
{"material": "amorphous Sb₅₀S₂₈Te₂₂", "family": "selector and phase-change alloys", "design": {"base": "Sb", "second": "S", "second_percent": 28, "third": "Te", "third_percent": 22, "fourth": null, "fourth_percent": 0}, "nominal_atomic_percent": {"S": 28.0, "Sb": 50.0, "Te": 22.0}, "method": "One cell of this glass, which learned potentials quenched from the melt and DFT then relaxed. One cell's values scatter about the glass's. The melts were cooled under a load, which was chosen to bring six trial glasses near their measured densities. So fast a quench leaves more disorder than a real glass has, and the composition may really crystallise or unmix. VASP then calculated the cells in r²SCAN+rVV10 at one k-point, without spin. A cell counts as relaxed if no force is over 0.15 eV/Å. A learned potential proposes how the ions follow a strain or a field, and directions in which it slides are pinned. That can leave one cell's modulus a fifth too high. The moduli are Voigt's averages, an upper bound. Neighbours are counted within 0.4 Å of the sum of their covalent radii but not across four-membered rings, and their means are over the atoms. The mean bond length averages each kind of bond's median. The formation energy is from the elements' crystals and molecules, whose runs had their own cutoff and k-meshes, with no correction. The electrons' responses are plain r²SCAN's. The spectrum is of independent electrons on a finer mesh, with the empty bands raised by HSE06's shift. Tauc's line is fitted where α is 100,000 to 400,000 per cm. The index is at 1550 nm, from that spectrum alone. The index leaves out the defects' absorption, below the Tauc gap or under 0.25 eV in r²SCAN. A nearly gapless cell's index can be a fifth from the others'.", "check_against_measurements": {"summary": "Against measurements on chalcogenide films and glasses, this method's mean error, and its root-mean-square error in a change, were: density 3% low and 4% (32 cases, and 1 with no value); Young's modulus 14% low and 20% (32 cases); index 7% high and 11% (18 cases); dielectric constant κ 4% high and 24% (8 cases, and 2 with no value); Tauc gap 22% low and 29% (27 cases). Over amorphous materials of all sorts, they were 1% high and 2% for 50 bond lengths, and 1% high and 13% for 53 coordination numbers. Between like materials the Tauc gap did no better than predicting no change. There were too few cases to judge dielectric constant κ. No formation energy or thermal conductivity was compared.", "properties": {"density": {"bar": "met", "least_change_taken_as_resolved": "10%"}, "Young's modulus": {"bar": "missed, with an error in a change of 20%, against a bar of 13% and 44% for predicting no change", "least_change_taken_as_resolved": "22%"}, "refractive index": {"bar": "missed, with an error in a change of 11%, against a bar of 3.5% and 22% for predicting no change", "least_change_taken_as_resolved": "13%"}, "mean bond length": {"bar": "missed, with an error in a change of 2.7% among films, against a bar of 2% and 22% for predicting no change", "least_change_taken_as_resolved": "4%"}, "mean coordination number": {"bar": "missed, with an error in a change of 13% (15% among films), against a bar of 10% and 69% for predicting no change", "least_change_taken_as_resolved": "17%"}}, "failed": {"Tauc gap, between like materials": "an error in a change of 29%, against a bar of 9% and 24% for predicting no change"}}, "atoms_in_the_cell": {"S": 28, "Sb": 50, "Te": 22}, "density_g_per_cm3": 5.207, "youngs_modulus_gpa": 21.522, "mean_coordination": 2.68, "mean_bond_length_angstrom": 2.721, "formation_energy_ev_per_atom": -0.063, "refractive_index": 4.239, "tauc_gap_ev": 0.801, "bulk_modulus_gpa": 18.89, "shear_modulus_gpa": 8.214, "hse06_gap_between_levels_at_gamma_ev": 0.96, "failures": ["It gave no response to a field. The electrons didn't reach self-consistency."], "structure_from_the_learned_potential": {"cubic_cell_side_angstrom": 14.425, "positions_angstrom": {"S": [[9.485, 11.332, 4.986], [4.856, 7.064, 0.136], [7.157, 7.576, 11.673], [10.479, 4.221, 4.658], [14.151, 0.501, 11.018], [4.344, 9.914, 12.587], [9.242, 13.341, 8.841], [11.872, 5.344, 1.381], [3.286, 3.053, 11.235], [12.809, 4.699, 6.859], [8.134, 4.182, 13.742], [7.066, 3.494, 3.982], [6.619, 1.69, 7.807], [12.755, 12.059, 9.788], [13.987, 8.033, 1.897], [9.287, 0.888, 5.778], [1.584, 6.23, 10.942], [12.761, 9.328, 4.804], [0.007, 11.552, 1.255], [2.266, 12.529, 13.224], [11.022, 10.025, 7.816], [9.06, 10.444, 10.667], [4.9, 6.629, 3.699], [13.88, 0.368, 0.097], [3.961, 10.052, 5.405], [9.8, 6.619, 7.179], [0.855, 12.179, 4.619], [7.014, 8.567, 5.836]], "Sb": [[5.732, 12.142, 3.599], [7.385, 13.924, 1.957], [5.448, 0.605, 12.687], [4.786, 7.939, 11.153], [8.42, 12.764, 11.192], [2.222, 1.777, 0.646], [9.029, 4.131, 2.625], [1.775, 6.282, 8.389], [12.276, 9.762, 2.36], [2.382, 7.436, 0.634], [13.15, 6.961, 14.266], [9.493, 12.074, 1.087], [4.383, 3.005, 7.904], [8.041, 1.654, 10.637], [14.156, 12.338, 13.328], [4.359, 4.637, 12.859], [8.649, 7.921, 14.142], [5.386, 12.874, 0.179], [1.962, 0.238, 5.0], [6.438, 13.971, 5.824], [12.888, 3.043, 0.837], [2.853, 5.552, 2.825], [5.668, 1.44, 3.686], [11.253, 9.15, 13.636], [2.59, 0.633, 12.414], [8.302, 7.635, 9.247], [12.911, 5.356, 4.474], [8.294, 10.388, 3.069], [5.501, 8.415, 2.116], [14.284, 13.797, 2.338], [10.246, 2.857, 9.155], [7.035, 4.301, 11.448], [10.179, 5.606, 13.304], [9.362, 1.7, 13.221], [8.77, 10.964, 8.27], [11.43, 1.637, 4.665], [3.238, 0.602, 9.018], [11.847, 14.352, 10.106], [2.958, 11.233, 11.049], [7.821, 6.206, 5.872], [1.578, 9.573, 4.963], [13.324, 11.923, 6.127], [10.384, 9.062, 5.67], [9.677, 5.445, 10.414], [13.419, 6.948, 7.706], [8.476, 2.982, 6.815], [0.891, 3.899, 11.058], [12.362, 9.212, 10.926], [4.687, 8.051, 6.623], [0.535, 13.208, 9.403]], "Te": [[11.795, 13.194, 3.586], [3.076, 9.842, 1.903], [12.51, 6.299, 10.387], [4.94, 2.844, 0.566], [3.388, 13.696, 2.681], [5.117, 13.207, 10.326], [1.31, 3.502, 8.067], [1.406, 6.506, 5.103], [10.798, 13.474, 12.644], [6.391, 5.669, 8.402], [3.597, 2.839, 5.178], [10.315, 1.634, 2.035], [7.433, 11.031, 13.808], [11.776, 2.908, 12.449], [0.328, 9.442, 12.4], [1.035, 4.246, 14.165], [0.704, 10.124, 7.71], [13.888, 0.231, 7.217], [5.082, 9.702, 8.953], [9.851, 7.908, 2.531], [14.268, 3.013, 3.613], [3.735, 13.296, 6.8]]}}, "structure_relaxed_by_dft": {"cubic_cell_side_angstrom": 14.617, "positions_angstrom": {"S": [[9.88, 10.89, 5.248], [5.063, 7.258, 0.239], [6.241, 7.277, 11.33], [10.707, 4.263, 4.887], [14.252, 0.23, 11.223], [4.493, 10.182, 12.523], [9.393, 13.01, 8.846], [11.89, 5.167, 1.321], [3.156, 2.988, 11.659], [13.075, 4.807, 7.035], [8.557, 4.095, 14.399], [7.288, 3.523, 4.111], [6.765, 1.68, 7.949], [12.917, 12.192, 9.639], [14.209, 8.065, 1.867], [9.679, 0.974, 6.28], [1.839, 6.202, 11.096], [13.348, 9.807, 4.674], [14.551, 11.7, 1.312], [2.232, 12.661, 13.604], [11.531, 9.931, 7.882], [9.275, 10.1, 10.759], [4.918, 6.907, 3.835], [14.005, 0.223, 0.056], [4.068, 10.567, 5.155], [9.631, 6.95, 7.133], [0.906, 12.555, 4.621], [6.989, 8.95, 5.645]], "Sb": [[6.164, 12.373, 3.618], [7.507, 14.256, 1.864], [5.406, 0.496, 12.953], [4.293, 8.546, 10.659], [8.541, 12.434, 11.184], [2.362, 1.969, 0.955], [9.347, 4.201, 2.725], [1.942, 6.307, 8.565], [12.548, 9.832, 2.325], [2.6, 7.403, 0.592], [13.513, 7.437, 14.195], [9.589, 12.269, 1.291], [4.645, 3.044, 8.261], [8.228, 1.553, 10.933], [14.27, 12.629, 13.568], [4.591, 4.639, 12.991], [9.121, 7.919, 0.142], [5.49, 12.928, 0.26], [1.988, 0.46, 5.055], [6.544, 14.177, 5.886], [13.058, 3.008, 0.825], [2.918, 5.702, 3.038], [5.793, 1.575, 3.853], [11.406, 9.427, 13.805], [2.54, 0.76, 12.907], [7.811, 7.518, 9.31], [13.054, 5.507, 4.668], [8.401, 10.492, 3.31], [5.518, 8.696, 2.201], [14.455, 13.925, 2.413], [10.181, 3.197, 9.527], [6.542, 3.873, 10.919], [10.49, 5.499, 13.767], [9.373, 1.79, 13.597], [9.171, 10.616, 8.265], [11.604, 1.746, 4.871], [3.178, 0.649, 9.011], [11.968, 14.392, 10.268], [2.841, 11.606, 11.448], [7.834, 6.623, 5.496], [1.649, 9.899, 4.853], [13.501, 12.176, 6.057], [11.08, 8.723, 5.787], [8.952, 5.39, 10.929], [13.701, 6.99, 7.972], [8.608, 3.11, 7.041], [0.815, 4.018, 11.357], [12.459, 9.178, 11.097], [4.683, 8.632, 6.51], [0.501, 13.299, 9.403]], "Te": [[11.883, 13.416, 3.752], [3.034, 9.934, 1.78], [12.563, 6.369, 10.505], [5.028, 2.972, 0.63], [3.234, 14.145, 2.416], [4.937, 13.498, 10.576], [1.455, 3.579, 8.203], [1.411, 6.82, 5.164], [10.779, 13.408, 12.674], [6.163, 5.813, 7.686], [3.78, 2.914, 5.434], [10.463, 1.619, 2.268], [7.612, 11.139, 14.085], [11.854, 2.679, 12.681], [0.302, 9.402, 12.588], [0.806, 4.431, 14.278], [0.885, 10.333, 7.621], [14.29, 0.335, 7.276], [5.446, 10.283, 8.773], [10.272, 7.752, 2.77], [14.508, 3.326, 3.585], [3.793, 13.561, 6.764]]}}, "run_times": ["melt and quench on a learned NEP in LAMMPS, and an anneal on PET-MAD-S 1.6, 6 runs (100 atoms): 879 to 1,109 s each on 4 vCPUs (AMD EPYC).", "r²SCAN+rVV10 relaxation in VASP, 6 runs (100 atoms): 1,063 to 1,479 s each on 16 vCPUs (AMD EPYC, Intel Xeon).", "r²SCAN response to a field in VASP, with no result, 2 runs: 6,597 to 9,078 s each on 16 vCPUs (AMD EPYC).", "r²SCAN+rVV10 elastic constants in VASP, 6 runs (100 atoms): 1,100 to 3,497 s each on 16 vCPUs (AMD EPYC, Intel Xeon).", "HSE06 levels in VASP, 4 runs (100 atoms): 159 to 225 s each on 16 vCPUs (AMD EPYC, Intel Xeon).", "r²SCAN optical spectrum in VASP, 4 runs (100 atoms): 508 to 716 s each on 16 vCPUs (AMD EPYC, Intel Xeon).", "r²SCAN response to a field in VASP, 2 runs (100 atoms): 4,862 to 5,898 s each on 16 vCPUs (AMD EPYC, Intel Xeon).", "r²SCAN+rVV10 force constants in VASP, 2 runs (100 atoms): 653 to 887 s each on 16 vCPUs (AMD EPYC)."]}